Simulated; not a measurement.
{"formula": "C12H8CoN8", "space_group": "P-1", "property": "magnetic ground state among collinear orders", "method": {"name": "r²SCAN+rVV10", "program": "dft", "known_error": "On insulators without a U in our tests, it told rightly whether a magnet has a net moment or is an antiferromagnet in 124 of 135, missed measured ordered moments by 0.4 μB on average, and gave an order to 9 of 22 that really have none. Its competing phases and elements may have used one too. Put on one zero, their energies agreed within 0.13 meV per atom in nine of ten, but about one magnetic run in fifty ended in another state."}, "notes": ["The moments are spins alone, and a site's is that within a sphere whose radius is about 0.4 of its atom's shortest bond.", "A label such as N1 counts that element's sites, in the structure's order.", "r²SCAN makes azides too stable beside N₂. So an azide can seem stable though the real one would release energy by giving off N₂.", "Without a U, the gap in r²SCAN+rVV10 of a compound with moments on an open d shell can be several times too narrow."], "caution": "Some of these results are doubtful; see the notes after them.", "structure": {"cell": {"a": 6.747, "b": 9.889, "c": 10.356, "alpha": 110.93, "beta": 102.63, "gamma": 104.68}, "sites": [["Co", "2i", 0.0885, 0.3822, 0.3946], ["C", "2i", -0.0072, 0.2959, 0.0636], ["C", "2i", 0.097, 0.8055, 0.0869], ["C", "2i", 0.1647, 0.8989, 0.8774], ["C", "2i", 0.1568, 0.866, 0.5201], ["C", "2i", 0.2029, 0.9426, 0.7654], ["C", "2i", 0.2202, 0.9588, 0.1317], ["C", "2i", 0.2581, 0.01, 0.0259], ["C", "2i", 0.2785, 0.017, 0.5474], ["C", "2i", 0.3275, 0.098, 0.8035], ["C", "2i", 0.3632, 0.1337, 0.6887], ["C", "2i", 0.383, 0.1666, 0.0614], ["C", "2i", 0.4141, 0.2093, 0.9539], ["N", "2i", 0.0387, 0.7492, 0.8339], ["N", "2i", 0.1179, 0.8293, 0.6257], ["N", "2i", 0.1548, 0.5125, 0.6176], ["N", "2i", 0.2, 0.4747, 0.7147], ["N", "2i", 0.2414, 0.4394, 0.8093], ["N", "2i", 0.3049, 0.5656, 0.3788], ["N", "2i", 0.3473, 0.2974, 0.4392], ["N", "2i", 0.4794, 0.6323, 0.4699], ["H", "2i", 0.0618, 0.7608, 0.1641], ["H", "2i", 0.0969, 0.416, 0.1028], ["H", "2i", 0.0892, 0.7727, 0.4098], ["H", "2i", 0.2878, 0.0426, 0.2466], ["H", "2i", 0.3026, 0.0412, 0.4569], ["H", "2i", 0.4502, 0.2508, 0.1762], ["H", "2i", 0.458, 0.2518, 0.7135], ["H", "2i", 0.5058, 0.3288, 0.9811]], "relaxed_in": "r²SCAN+rVV10", "starting_structure": "a measured one from the Crystallography Open Database"}, "values": {"magnetic_order": "antiferromagnetic", "kind_of_order_is_decided_in_this_method": true, "net_moment_μB_per_formula_unit": 0.0, "site_moments_μB": {"Co": [2.47, -2.47], "N1": [0.03, -0.03], "N2": [0.03, -0.03], "N5": [0.04, -0.04]}, "list_of_orders": [{"order": "the ground state's order (spins opposed in none of the Co–Co pairs at 3.24 Å, all at 5.07 Å, none at 8.45 Å and all at 8.51 Å)", "energy_meV_per_magnetic_atom": -5.8}, {"order": "spins opposed in none of the Co–Co pairs at 3.24 Å, all at 5.07 Å, none at 8.45 Å and none at 8.51 Å", "energy_meV_per_magnetic_atom": -5.8}, {"order": "spins opposed in none of the Co–Co pairs at 3.24 Å, all at 5.07 Å, all at 8.45 Å and none at 8.51 Å", "energy_meV_per_magnetic_atom": -5.7}, {"order": "spins opposed in none of the Co–Co pairs at 3.24 Å, all at 5.07 Å, all at 8.45 Å and all at 8.51 Å", "energy_meV_per_magnetic_atom": -5.7}, {"order": "parallel spins", "energy_meV_per_magnetic_atom": 0}, {"order": "spins opposed in all of the Co–Co pairs at 3.24 Å, all at 5.07 Å, none at 8.45 Å and none at 8.51 Å", "energy_meV_per_magnetic_atom": 5.5}]}, "ground_state": {"method": "r²SCAN+rVV10", "program": "dft", "energy_above_hull_meV_per_atom": 274}, "notes_on_the_results": {"notes": ["By their coarse meshes of k-points, the list's energies can be several meV off.", "Its volume ends 6% smaller than in the measured structure from which it began. The calculation leaves out thermal and zero-point expansion.", "Spins are parallel out to 3.25 Å, and opposed in all of the Co–Co pairs at 5.05 Å and in all at 6.75 Å. The spins form alternating (101) layers, 4.4 Å apart.", "This is the lowest state found from 17 collinear starts. The list's distances and energies, per Co, are from rougher runs with fewer k-points, on the structure relaxed from parallel spins. With the two compared states relaxed and with the full k-points, this state lies 6.7 meV per Co below parallel spins. The list leaves out further states, from 0.0 up."]}}